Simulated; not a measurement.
{"formula": "ScFeGeH", "space_group": "P4/nmm", "property": "relaxed structure and formation energy", "method": {"name": "r²SCAN", "program": "dft", "known_error": "On magnetic metals in our tests, it missed measured formation enthalpies by 0.08 eV per atom and volumes by 2% on average. Its competing phases and elements may have used any of our builds. Put on one zero, their energies agreed within 0.13 meV per atom in nine of ten, but about one magnetic run in fifty ended in another state."}, "notes": ["A learned potential took the relaxation's first steps, and DFT finished it. No distortion of lower symmetry was looked for, except any that an order of spins or orbitals brings, so the crystal may be unstable against one.", "The hull is built from a list of measured and predicted phases of these elements, in the same method. Most of those were relaxed by a learned potential and then loosely by DFT, which in a few left the potential's cell as it was.", "In our tests the cohesive energies of 22 transition metals missed by 0.4 eV per atom on average, and a compound carries its elements' errors in proportion.", "The states at the Fermi level are averaged over about 0.1 eV.", "The formation energy leaves out zero-point energy, which matters with so much hydrogen.", "Our list of phases has no other structure of this formula, so none was compared.", "r²SCAN can give a metal moments that are too large, or that the real one lacks, and can choose the wrong order."], "structure": {"origin_choice": 2, "cell": {"a": 3.71, "c": 7.333}, "sites": [["Sc", "2c", 0.25, 0.25, 0.3601], ["Fe", "2a", 0.75, 0.25, 0], ["Ge", "2c", 0.25, 0.25, 0.7806], ["H", "2b", 0.75, 0.25, 0.5]], "relaxed_in": "r²SCAN", "before_relaxation": {"source": "a calculated one from the Alexandria database", "space_group": "P4/nmm", "origin_choice": 2, "cell": {"a": 3.72, "c": 7.183}, "sites": [["Sc", "2c", 0.25, 0.25, 0.3555], ["Fe", "2a", 0.75, 0.25, 0], ["Ge", "2c", 0.25, 0.25, 0.7875], ["H", "2b", 0.75, 0.25, 0.5]]}}, "values": {"formation_energy_eV_per_atom": -0.55, "energy_above_hull_meV_per_atom": 0, "cohesive_energy_eV_per_atom": 4.28, "band_gap_eV": 0.0, "states_at_fermi_level_per_eV_per_atom": 0.34, "unenhanced_sommerfeld_coefficient_mJ_per_K2_per_mol_of_atoms": 0.81, "density_g_per_cm3": 5.74, "volume_Å3_per_atom": 12.62, "magnetic_order": "ferromagnetic", "kind_of_order_is_decided_in_this_method": true, "net_moment_μB_per_formula_unit": 2.67, "dimensions_of_bonding": 3, "is_polar": false, "nearest_neighbours_Å": {"Sc–H": 2.12, "Fe–Ge": 2.46}, "neighbours": {"Sc": "4 H at 2.12 Å, 5 Ge (4 at 2.82 and 1 at 3.08 Å), 4 Fe at 3.23 Å and 4 Sc at 3.33 Å", "Fe": "4 Ge at 2.46 Å, 4 Fe at 2.62 Å and 4 Sc at 3.23 Å", "Ge": "4 Fe at 2.46 Å and 5 Sc (4 at 2.82 and 1 at 3.08 Å)", "H": "4 Sc at 2.12 Å [HSc₄ tetrahedron, angles 104 to 122°]"}, "shortest_distances_of_other_pairs_Å": {"Ge–Ge": 3.71}, "lowest_mixture_of_other_formulas": [{"formula": "ScFe6Ge4", "space_group": "R-3m", "share_of_atoms": 0.458, "formation_energy_eV_per_atom": -0.232, "structure_is_from": "OQMD"}, {"formula": "ScH2", "space_group": "Fm-3m", "share_of_atoms": 0.375, "formation_energy_eV_per_atom": -0.749, "structure_is_from": "the Materials Project"}, {"formula": "ScGe", "space_group": "Cmcm", "share_of_atoms": 0.167, "formation_energy_eV_per_atom": -0.895, "structure_is_from": "the Materials Project"}], "energy_above_that_mixture_meV_per_atom": -13}, "notes_on_the_results": {"notes": ["Through its 4 H, Sc shares edges with 4 Sc, and corners with 4 Sc (Sc–H–Sc 122°). That count leaves out Fe and Ge.", "The formation energy is relative to hcp Sc (ferromagnetic in r²SCAN, unlike the real metal; the moments lower that metal by about 40 meV per Sc atom), ferromagnetic bcc Fe, diamond Ge and H₂ molecules.", "The relaxed crystal is itself among the listed phases, one from Alexandria."]}, "run_times": {"relaxation_and_ground_state": ["The learned potential PET-OMat, first guess at the structure, which DFT may not use (8 atoms): 9 s on 4 vCPUs (AMD EPYC).", "r²SCAN single point, 13 runs: from 7 s (8 atoms, 294 k-points, light settings) to 38 s (16 atoms, 196 k-points, spin-polarised, light settings) on 4 vCPUs (Intel Xeon), summing to 4.1 min.", "r²SCAN single point, 10 runs (spin-polarised): from 12 s (32 atoms, 96 k-points, light settings) to 1.8 min (16 atoms, 420 k-points) on 16 vCPUs, summing to 4.9 min.", "r²SCAN relaxation, 7 runs (spin-polarised): from 9 s (16 atoms, 484 k-points, 6 steps) to 89 s (32 atoms, 242 k-points, 4 steps) on 16 vCPUs, summing to 4.5 min.", "r²SCAN single point with band energies (8 atoms, 968 k-points, bands at 205 k-points, spin-polarised): 10 s on 16 vCPUs (Intel Xeon).", "Together these used 2.8 vCPU-hours."]}}